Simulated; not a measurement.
{"formula": "PdZrTe3", "space_group": "P2_1/m", "property": "electric field gradients and quadrupole couplings", "method": {"name": "r²SCAN+rVV10", "program": "our DFT code", "known_error": "In our tests on 74 crystals, 83 quadrupole couplings of various elements lay typically 10% from the measured ones, and within 25% four times in five, though small ones can be far off."}, "notes": ["The gradients are for atoms at rest. Vzz is the tensor's principal value of largest size. A coupling is the size of eQVzz/h, for the isotope's tabulated quadrupole moment Q (Stone, IAEA, INDC(NDS)-0833, 2021). A site's number counts its element's sites in the structure's order.", "Spin–orbit coupling is left out, which can move the gradients at and beside Te. In our tests it moved some heavy elements' by next to nothing, and Bi's in Bi₂Se₃ by over half.", "The gradient at Pd is what is left of large parts that cancel. In our repeats of gradients over 0.3 × 10²¹ V/m² that passed our other checks, our DFT code's and VASP's sizes differed by over a quarter at 3 of 36 sites of Pd and 12 of 55 of Pt."], "caution": "Some of these results are doubtful; see the notes after them.", "values": {"sites": {"Pd": {"Vzz_1e21_V_per_m2": 3.66, "asymmetry": 0.5, "Vzz_axis": "at 54° to its shortest bond (to Te)", "isotope": "105Pd", "quadrupole_coupling_size_MHz": 58.4, "highest_NQR_line_MHz": 16.8}, "Zr": {"Vzz_1e21_V_per_m2": -1.35, "asymmetry": 0.58, "isotope": "91Zr", "quadrupole_coupling_size_MHz": 5.74, "highest_NQR_line_MHz": 1.63}, "Te1": {"Vzz_1e21_V_per_m2": -31.6, "asymmetry": 0.48}, "Te2": {"Vzz_1e21_V_per_m2": 32.7, "asymmetry": 0.06}, "Te3": {"Vzz_1e21_V_per_m2": 24.6, "asymmetry": 0.44}}}, "structure": {"cell": {"a": 6.364, "b": 3.946, "c": 10.952, "beta": 94.31}, "sites": [["Pd", "2e", 0.0068, 0.25, 0.0913], ["Zr", "2e", 0.9679, 0.25, 0.6943], ["Te", "2e", 0.2696, 0.25, 0.9028], ["Te", "2e", 0.3395, 0.25, 0.2589], ["Te", "2e", 0.7808, 0.25, 0.4316]], "relaxed_in": "r²SCAN+rVV10", "starting_structure": "a calculated one from the Alexandria database"}, "ground_state": {"method": "r²SCAN+rVV10", "program": "our DFT code", "energy_above_hull_meV_per_atom": 87, "magnetic_order": "none"}, "notes_on_the_results": {"notes": ["By Löwdin's projections, Pd's d orbitals hold 9.28 electrons, and dxy + dx²−y² − (dxz + dyz)/2 − dz² is +0.07, with z along the axis of Vzz. These counts move charge from anions to cations, so they compare only between sites with like neighbours, and to about 0.03 electron. A positive imbalance makes Vzz more positive, but uneven p orbitals, which aren't counted, often outweigh it.", "At Zr, Te1, Te2 and Te3, a coarser mesh of k-points may change the gradient by up to a quarter, or by 0.04 × 10²¹ V/m² where it is small."]}, "run_times": {"this_property": ["Our DFT code, r²SCAN+rVV10 single point with electric field gradients, 2 runs (10 atoms): 24 s (720 k-points) and 36 s (1,500 k-points) on 16 vCPUs (AMD EPYC).", "Our DFT code, r²SCAN+rVV10 single point (10 atoms, 324 k-points): 19 s on 16 vCPUs (AMD EPYC).", "Together these used 21 vCPU-minutes."]}}